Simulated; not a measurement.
{"material": "amorphous B₂O₃ on monolayer WSe₂", "family": "amorphous insulators on monolayer channels", "design": {"channel": "WSe2", "host": "B", "guest": null, "share": 0.3, "nitrogen": 0}, "what": "one periodic stack of amorphous B₂O₃ and monolayer WSe₂, with two interfaces", "formula": "W12B62H8O97Se24", "method": "A stack is periodic, with one perfect trigonal prismatic sheet of 12 formula units between the two faces of a film of the insulator. The film was melted and quenched alone by the learned potential PET-MAD, with every mass set to 25 u, and four hydrogens on each face, which extra anions balance (two H₂O in an oxide). Restraints kept it within 21 Å, the anions apart, and each hydrogen on an anion near its face. That potential, with D3's dispersion, laid the sheet on the film and set the stack's height. Then r²SCAN+rVV10 relaxed its atoms for up to about eight steps at Γ, and r²SCAN at one other k-point lined up the sheet and the film's middle by the potentials at their atoms. The insulator's edges are medians over 6 cells of the glass alone, which PET-MAD quenched and r²SCAN relaxed. They are from PBE0 with 1/ε∞ of exact exchange, in one snapshot of PET-MAD's zero-point and 300 K vibrations. The sheet is cut from the 2H crystal, as r²SCAN+rVV10 relaxes that. Its edges are the free sheet's in HSE06, each moved as spin–orbit coupling moves r²SCAN's. The code is our DFT code, but for the crystal, the spin–orbit shifts and the glass's ε∞, which are VASP's.", "check_against_measurements": {"summary": "This method failed its check, against 20 barriers for holes by photoemission on MoS₂ and WS₂ of one or more layers. A change of insulator was 1.31 eV off (root mean square), where 0.5 was allowed and predicting no change gives 1.28. The values were 1.0 eV off, and the worst, one each of TiO₂ and ZnO, 2.5 eV. Three changes of channel on silica were 0.95 eV off, against 0.57. Six conduction edges by internal photoemission were from 0.4 eV too low to 1.4 eV too high. These figures are from before hydrogen was tethered to the anions in the melt. The channel's gap, which the barrier for electrons subtracts, is unchecked, as are the density, the permittivity and the bonds.", "properties": {}}, "caveats": ["The barriers rest on the dipoles of the film's faces, which the potential and the assumed amount of hydrogen set, and the standard errors leave that out. The potential feels no long-range field, and nothing keeps a film unpolarised. So a stack's barriers are for the film's middle, between faces whose own can differ by 2 eV. An insulator that is grown on a sheet may meet it quite differently, and its screening of the sheet's gap isn't included.", "A stack has a gap if r²SCAN gives it over 0.3 eV at its one k-point. The others are averaged in, and the mean is unsound if they are the majority.", "By our own rule, a cell is partly crystallised if its cations' strongest Bragg peak is over half a perfect crystal's. Glassy ones have 0.15 to 0.4 of it, and some lie between.", "The hybrid's gaps of these glasses can miss those of real films by about 2 eV either way. Silica's is 9.9 eV against a measured 8.9 (Afanas'ev and Stesmans, 2000).", "The quick quench leaves defects in some films, such as molecules of water, or silicon with under four anions."], "this_stack": {"electron_barrier_ev": 3.054, "hole_barrier_ev": 5.566, "r2scan_gap_at_one_k_point_ev": 2.314}, "mean_of_all_stacks": {"electron_barrier_ev": 2.712, "hole_barrier_ev": 5.909, "percent_with_a_gap": 100.0}, "partly_crystallised": false, "strongest_bragg_peak_of_the_cations": 0.129, "closest_pair_across_without_hydrogen": {"atoms": "Se–B", "angstrom": 3.16}, "hydrogens_on_no_anion": 0, "quench_ps": 15.0, "structure_from_learned_potential": {"lattice_angstrom": [[11.424, 0.0, 0.0], [-5.712, 9.894, 0.0], [0.0, 0.0, 28.438]], "sites_fractional": [["W", 0.1635, 0.6655, 0.05], ["Se", 0.8302, 0.3328, 0.9913], ["Se", 0.8301, 0.3323, 0.1086], ["W", 0.3319, 0.9996, 0.0506], ["Se", 0.9966, 0.6656, 0.9918], ["Se", 0.9968, 0.665, 0.1089], ["W", 0.1633, 0.1665, 0.0509], ["Se", 0.8304, 0.8321, 0.9916], ["Se", 0.8288, 0.8323, 0.1085], ["W", 0.3299, 0.4993, 0.0498], ["Se", 0.9974, 0.1656, 0.9916], ["Se", 0.9956, 0.1656, 0.1088], ["W", 0.4968, 0.8322, 0.0494], ["Se", 0.1634, 0.4993, 0.9912], ["Se", 0.1633, 0.4989, 0.1085], ["W", 0.4971, 0.3327, 0.0506], ["Se", 0.1635, 0.9986, 0.9935], ["Se", 0.1636, 0.9988, 0.109], ["W", 0.6628, 0.6657, 0.0498], ["Se", 0.33, 0.3316, 0.9919], ["Se", 0.3302, 0.3336, 0.1089], ["W", 0.8298, 0.9991, 0.0498], ["Se", 0.4966, 0.6654, 0.9908], ["Se", 0.4961, 0.6657, 0.108], ["W", 0.6637, 0.166, 0.0499], ["Se", 0.3301, 0.8332, 0.9913], ["Se", 0.3309, 0.8316, 0.1083], ["W", 0.8301, 0.4989, 0.0502], ["Se", 0.4969, 0.1665, 0.992], ["Se", 0.4982, 0.1664, 0.1089], ["W", 0.9956, 0.8311, 0.0507], ["Se", 0.6631, 0.4984, 0.9918], ["Se", 0.6638, 0.5003, 0.1088], ["W", 0.9966, 0.3324, 0.05], ["Se", 0.6638, 0.9996, 0.9909], ["Se", 0.6631, 0.9986, 0.1079], ["O", 0.179, 0.0934, 0.5807], ["O", 0.3621, 0.9645, 0.8117], ["O", 0.9079, 0.2115, 0.6054], ["O", 0.09, 0.3662, 0.7715], ["B", 0.6321, 0.2531, 0.6388], ["O", 0.6156, 0.3562, 0.2293], ["O", 0.8646, 0.1947, 0.7572], ["O", 0.7849, 0.051, 0.5451], ["B", 0.8876, 0.767, 0.8812], ["O", 0.0023, 0.8572, 0.3477], ["O", 0.8681, 0.9614, 0.341], ["O", 0.3302, 0.2816, 0.6257], ["B", 0.835, 0.178, 0.564], ["B", 0.9537, 0.3236, 0.7729], ["O", 0.7644, 0.4404, 0.5307], ["O", 0.3893, 0.7121, 0.2251], ["B", 0.7153, 0.9094, 0.7316], ["O", 0.6491, 0.7767, 0.3602], ["B", 0.6296, 0.416, 0.4407], ["B", 0.1096, 0.5347, 0.2581], ["B", 0.1172, 0.8476, 0.347], ["B", 0.1409, 0.4133, 0.3834], ["B", 0.7423, 0.8104, 0.8301], ["B", 0.2031, 0.1991, 0.7408], ["B", 0.2742, 0.227, 0.5831], ["O", 0.3124, 0.5166, 0.7986], ["B", 0.9622, 0.073, 0.7132], ["O", 0.3031, 0.804, 0.7107], ["O", 0.3065, 0.6558, 0.6549], ["B", 0.3534, 0.4675, 0.3467], ["O", 0.3135, 0.3156, 0.5465], ["O", 0.6167, 0.5533, 0.7427], ["B", 0.5017, 0.0185, 0.6634], ["O", 0.0904, 0.0597, 0.2261], ["O", 0.863, 0.8452, 0.228], ["O", 0.1507, 0.5486, 0.5933], ["O", 0.7772, 0.2846, 0.3811], ["O", 0.3482, 0.3516, 0.3616], ["O", 0.322, 0.8818, 0.2279], ["O", 0.7825, 0.8428, 0.5452], ["B", 0.448, 0.9913, 0.2272], ["O", 0.562, 0.298, 0.805], ["O", 0.1085, 0.7285, 0.333], ["B", 0.4502, 0.7534, 0.4515], ["O", 0.2235, 0.6253, 0.5152], ["O", 0.7875, 0.0525, 0.2219], ["B", 0.4299, 0.3149, 0.3845], ["B", 0.5509, 0.7105, 0.328], ["O", 0.0039, 0.8805, 0.5584], ["B", 0.9861, 0.963, 0.3331], ["B", 0.4111, 0.6189, 0.825], ["O", 0.8526, 0.9819, 0.6137], ["O", 0.4901, 0.5943, 0.8543], ["O", 0.6774, 0.8824, 0.8285], ["O", 0.1419, 0.4415, 0.2433], ["B", 0.2922, 0.7488, 0.2292], ["O", 0.4657, 0.1185, 0.2305], ["O", 0.6144, 0.3487, 0.7244], ["B", 0.7447, 0.817, 0.2226], ["O", 0.5132, 0.4334, 0.6726], ["B", 0.5513, 0.8652, 0.8335], ["B", 0.8041, 0.9567, 0.5681], ["B", 0.6596, 0.6823, 0.7555], ["O", 0.1825, 0.4108, 0.4284], ["O", 0.3253, 0.2738, 0.7436], ["B", 0.2785, 0.0623, 0.3865], ["O", 0.469, 0.5739, 0.3295], ["O", 0.7061, 0.2113, 0.2254], ["O", 0.8324, 0.8418, 0.8662], ["O", 0.5468, 0.9732, 0.8513], ["O", 0.6834, 0.5251, 0.4708], ["O", 0.291, 0.2456, 0.4655], ["O", 0.0062, 0.3547, 0.3757], ["O", 0.2326, 0.9454, 0.7459], ["O", 0.6108, 0.098, 0.4258], ["O", 0.5265, 0.2664, 0.625], ["B", 0.8577, 0.4016, 0.5362], ["B", 0.9104, 0.1111, 0.6313], ["O", 0.3975, 0.1816, 0.3812], ["B", 0.3137, 0.3391, 0.4999], ["O", 0.3477, 0.4673, 0.4871], ["O", 0.5148, 0.8626, 0.4236], ["O", 0.1325, 0.5419, 0.826], ["O", 0.3725, 0.6307, 0.4299], ["O", 0.1145, 0.0402, 0.4991], ["O", 0.2199, 0.2828, 0.2647], ["O", 0.0046, 0.1982, 0.2634], ["O", 0.194, 0.0385, 0.4243], ["O", 0.4354, 0.7487, 0.822], ["B", 0.2023, 0.1096, 0.4637], ["B", 0.5756, 0.444, 0.7143], ["O", 0.445, 0.0834, 0.8851], ["B", 0.8731, 0.7976, 0.5434], ["O", 0.9382, 0.5196, 0.3676], ["O", 0.3861, 0.6867, 0.5765], ["O", 0.9076, 0.3911, 0.801], ["O", 0.458, 0.7648, 0.4995], ["B", 0.8301, 0.531, 0.87], ["O", 0.4138, 0.0373, 0.6911], ["O", 0.5579, 0.9736, 0.2229], ["O", 0.9583, 0.5639, 0.8583], ["O", 0.7264, 0.4021, 0.8654], ["B", 0.9067, 0.3867, 0.375], ["O", 0.5028, 0.3651, 0.8743], ["B", 0.6835, 0.2331, 0.4163], ["B", 0.6134, 0.2804, 0.7638], ["B", 0.1202, 0.5526, 0.5467], ["O", 0.1606, 0.6553, 0.234], ["O", 0.9746, 0.1444, 0.6734], ["B", 0.3569, 0.6903, 0.5301], ["O", 0.8495, 0.9554, 0.7253], ["O", 0.9416, 0.4239, 0.7027], ["O", 0.6308, 0.7711, 0.7326], ["B", 0.1793, 0.4764, 0.7974], ["B", 0.7485, 0.9109, 0.364], ["B", 0.0243, 0.5922, 0.3318], ["O", 0.6629, 0.9943, 0.7369], ["B", 0.4577, 0.3281, 0.6419], ["B", 0.1011, 0.1482, 0.2717], ["O", 0.6626, 0.3175, 0.4446], ["O", 0.649, 0.1834, 0.7602], ["O", 0.8373, 0.6721, 0.5287], ["B", 0.4473, 0.0057, 0.8493], ["B", 0.3181, 0.9297, 0.7165], ["B", 0.7624, 0.5474, 0.5097], ["O", 0.1954, 0.0656, 0.8834], ["B", 0.2433, 0.9447, 0.7934], ["O", 0.2434, 0.9555, 0.3565], ["O", 0.4743, 0.891, 0.652], ["O", 0.0905, 0.0694, 0.3105], ["O", 0.5405, 0.4121, 0.4077], ["B", 0.9975, 0.4975, 0.8279], ["O", 0.0278, 0.5138, 0.2954], ["O", 0.5421, 0.7849, 0.2909], ["B", 0.1162, 0.9391, 0.8652], ["O", 0.9924, 0.4908, 0.5304], ["O", 0.2333, 0.4695, 0.3475], ["B", 0.7272, 0.1277, 0.7516], ["O", 0.615, 0.7608, 0.2154], ["B", 0.6889, 0.083, 0.2236], ["B", 0.2824, 0.6278, 0.6083], ["B", 0.5134, 0.7593, 0.2445], ["O", 0.1323, 0.9166, 0.8195], ["O", 0.763, 0.365, 0.6403], ["O", 0.7303, 0.0011, 0.3899], ["O", 0.7346, 0.7217, 0.7966], ["B", 0.1008, 0.0069, 0.5457], ["B", 0.1242, 0.3204, 0.2572], ["B", 0.5982, 0.3543, 0.848], ["B", 0.5958, 0.2294, 0.2287], ["B", 0.62, 0.9875, 0.4139], ["O", 0.0745, 0.11, 0.7408], ["B", 0.8564, 0.3931, 0.672], ["O", 0.809, 0.2664, 0.5418], ["O", 0.6174, 0.1286, 0.6469], ["O", 0.0219, 0.835, 0.8925], ["B", 0.3016, 0.5038, 0.4485], ["O", 0.8064, 0.63, 0.8867], ["B", 0.3647, 0.7821, 0.673], ["H", 0.9994, 0.9711, 0.2262], ["H", 0.8774, 0.1207, 0.2359], ["H", 0.5325, 0.3574, 0.2336], ["H", 0.1608, 0.0361, 0.228], ["H", 0.5416, 0.407, 0.9042], ["H", 0.1764, 0.0684, 0.9164], ["H", 0.4733, 0.5021, 0.8538], ["H", 0.3749, 0.107, 0.8817]]}, "structure_after_r2scan": {"lattice_angstrom": [[11.424, 0.0, 0.0], [-5.712, 9.894, 0.0], [0.0, 0.0, 28.438]], "sites_fractional": [["W", 0.1478, 0.6314, 0.0546], ["Se", 0.8153, 0.2984, 0.996], ["Se", 0.8157, 0.2986, 0.1137], ["W", 0.3165, 0.9657, 0.0552], ["Se", 0.9813, 0.6315, 0.9959], ["Se", 0.9816, 0.631, 0.1138], ["W", 0.1484, 0.1321, 0.0556], ["Se", 0.8149, 0.7981, 0.9964], ["Se", 0.8142, 0.7975, 0.1135], ["W", 0.3153, 0.4655, 0.055], ["Se", 0.9823, 0.1315, 0.9962], ["Se", 0.9814, 0.1321, 0.1139], ["W", 0.4821, 0.7981, 0.0547], ["Se", 0.1487, 0.4651, 0.9959], ["Se", 0.1483, 0.4654, 0.1136], ["W", 0.4815, 0.2979, 0.0555], ["Se", 0.1488, 0.9647, 0.9974], ["Se", 0.1486, 0.9643, 0.1138], ["W", 0.6475, 0.6314, 0.0548], ["Se", 0.3151, 0.2981, 0.9966], ["Se", 0.3151, 0.2992, 0.1142], ["W", 0.8154, 0.9652, 0.0549], ["Se", 0.4815, 0.6316, 0.9958], ["Se", 0.4817, 0.6317, 0.1138], ["W", 0.6489, 0.1321, 0.0549], ["Se", 0.3155, 0.7989, 0.996], ["Se", 0.3148, 0.7976, 0.113], ["W", 0.8154, 0.465, 0.0549], ["Se", 0.4824, 0.1325, 0.9965], ["Se", 0.4827, 0.1316, 0.1141], ["W", 0.981, 0.7971, 0.0551], ["Se", 0.6473, 0.464, 0.9965], ["Se", 0.6488, 0.4654, 0.1138], ["W", 0.982, 0.2984, 0.0548], ["Se", 0.6488, 0.9653, 0.996], ["Se", 0.6484, 0.9651, 0.1136], ["O", 0.1998, 0.1074, 0.5747], ["O", 0.3382, 0.9516, 0.8095], ["O", 0.8911, 0.1979, 0.605], ["O", 0.076, 0.3478, 0.7783], ["B", 0.6312, 0.2551, 0.6448], ["O", 0.5933, 0.3838, 0.2501], ["O", 0.8503, 0.183, 0.7607], ["O", 0.7875, 0.0414, 0.5419], ["B", 0.8724, 0.7593, 0.8847], ["O", 0.0359, 0.8844, 0.3381], ["O", 0.9104, 0.9975, 0.3344], ["O", 0.3412, 0.2971, 0.6212], ["B", 0.826, 0.1649, 0.5621], ["B", 0.9407, 0.3085, 0.7787], ["O", 0.7781, 0.4444, 0.5307], ["O", 0.4123, 0.7616, 0.2181], ["B", 0.6996, 0.8997, 0.7344], ["O", 0.6908, 0.8035, 0.3413], ["B", 0.6634, 0.4261, 0.4359], ["B", 0.1427, 0.5631, 0.2529], ["B", 0.1448, 0.8659, 0.3414], ["B", 0.1651, 0.4203, 0.3761], ["B", 0.7238, 0.8019, 0.8353], ["B", 0.1874, 0.1899, 0.7413], ["B", 0.2891, 0.243, 0.5785], ["O", 0.2981, 0.4969, 0.806], ["B", 0.9462, 0.0635, 0.7138], ["O", 0.2583, 0.8017, 0.7007], ["O", 0.2693, 0.6676, 0.6412], ["B", 0.3836, 0.4758, 0.3439], ["O", 0.3229, 0.3327, 0.5423], ["O", 0.608, 0.5458, 0.7474], ["B", 0.4884, 0.0212, 0.6685], ["O", 0.1309, 0.0981, 0.2193], ["O", 0.8899, 0.9162, 0.2271], ["O", 0.133, 0.5495, 0.5768], ["O", 0.8018, 0.2908, 0.3746], ["O", 0.3772, 0.3587, 0.3584], ["O", 0.3244, 0.9126, 0.227], ["O", 0.7992, 0.8401, 0.5414], ["B", 0.4463, 0.0239, 0.2361], ["O", 0.545, 0.2875, 0.8081], ["O", 0.13, 0.7421, 0.3317], ["B", 0.4577, 0.7683, 0.441], ["O", 0.2128, 0.6222, 0.4989], ["O", 0.788, 0.095, 0.2445], ["B", 0.4627, 0.3258, 0.3807], ["B", 0.5656, 0.72, 0.3238], ["O", 0.0273, 0.896, 0.5509], ["B", 0.0255, 0.9948, 0.3247], ["B", 0.3971, 0.604, 0.8309], ["O", 0.8596, 0.9759, 0.6105], ["O", 0.4814, 0.5861, 0.8598], ["O", 0.657, 0.8723, 0.8333], ["O", 0.1904, 0.4807, 0.2391], ["B", 0.3056, 0.7836, 0.224], ["O", 0.4566, 0.1479, 0.2384], ["O", 0.6035, 0.341, 0.7277], ["B", 0.7704, 0.8875, 0.228], ["O", 0.509, 0.4329, 0.6759], ["B", 0.5292, 0.852, 0.8364], ["B", 0.8135, 0.951, 0.5647], ["B", 0.6478, 0.675, 0.7597], ["O", 0.2026, 0.4187, 0.422], ["O", 0.3099, 0.263, 0.7429], ["B", 0.3088, 0.0769, 0.3823], ["O", 0.5053, 0.5855, 0.3339], ["O", 0.6981, 0.2496, 0.2457], ["O", 0.8114, 0.8311, 0.8718], ["O", 0.5199, 0.9602, 0.8511], ["O", 0.7206, 0.536, 0.4657], ["O", 0.3216, 0.2637, 0.462], ["O", 0.0314, 0.3642, 0.3671], ["O", 0.2057, 0.9414, 0.7461], ["O", 0.6285, 0.1039, 0.4175], ["O", 0.529, 0.27, 0.6277], ["B", 0.8549, 0.385, 0.5288], ["B", 0.9015, 0.1008, 0.6303], ["O", 0.4315, 0.1929, 0.3783], ["B", 0.3337, 0.3561, 0.4956], ["O", 0.3662, 0.4834, 0.4817], ["O", 0.5402, 0.8672, 0.4111], ["O", 0.119, 0.5258, 0.8319], ["O", 0.389, 0.6406, 0.4226], ["O", 0.1352, 0.0601, 0.4927], ["O", 0.2657, 0.3184, 0.2594], ["O", 0.0502, 0.2369, 0.2576], ["O", 0.2221, 0.0578, 0.4192], ["O", 0.4158, 0.7314, 0.8261], ["B", 0.2286, 0.1289, 0.4584], ["B", 0.5684, 0.4391, 0.718], ["O", 0.4139, 0.0668, 0.8844], ["B", 0.8969, 0.8042, 0.5384], ["O", 0.9601, 0.5269, 0.3621], ["O", 0.3619, 0.722, 0.564], ["O", 0.8954, 0.3802, 0.8044], ["O", 0.4427, 0.7927, 0.4871], ["B", 0.8173, 0.5238, 0.8725], ["O", 0.4029, 0.0397, 0.6975], ["O", 0.5587, 0.0115, 0.2431], ["O", 0.9456, 0.5557, 0.8607], ["O", 0.7134, 0.3953, 0.8667], ["B", 0.9308, 0.3948, 0.3679], ["O", 0.4877, 0.3517, 0.8785], ["B", 0.7082, 0.24, 0.4095], ["B", 0.5992, 0.2712, 0.7675], ["B", 0.109, 0.5411, 0.5292], ["O", 0.1774, 0.6801, 0.2285], ["O", 0.9579, 0.1331, 0.6736], ["B", 0.3401, 0.7112, 0.5165], ["O", 0.8331, 0.9469, 0.726], ["O", 0.9473, 0.4181, 0.7044], ["O", 0.6174, 0.7612, 0.7358], ["B", 0.1655, 0.4582, 0.8044], ["B", 0.7818, 0.9364, 0.3508], ["B", 0.0499, 0.6059, 0.3277], ["O", 0.6467, 0.9837, 0.741], ["B", 0.4607, 0.3338, 0.6427], ["B", 0.1448, 0.184, 0.2648], ["O", 0.6948, 0.3263, 0.4398], ["O", 0.6369, 0.1758, 0.7643], ["O", 0.8683, 0.679, 0.5254], ["B", 0.4195, 0.9916, 0.8485], ["B", 0.2904, 0.9283, 0.7155], ["B", 0.7892, 0.5542, 0.5069], ["O", 0.1691, 0.0674, 0.8869], ["B", 0.2211, 0.9423, 0.7936], ["O", 0.2725, 0.9701, 0.3527], ["O", 0.4524, 0.8957, 0.6512], ["O", 0.1322, 0.1017, 0.3034], ["O", 0.5736, 0.4236, 0.4036], ["B", 0.9847, 0.486, 0.832], ["O", 0.0609, 0.5338, 0.291], ["O", 0.5034, 0.7662, 0.2932], ["B", 0.0976, 0.9412, 0.8677], ["O", 0.9853, 0.455, 0.5115], ["O", 0.2618, 0.4746, 0.3417], ["B", 0.7124, 0.1176, 0.7557], ["O", 0.6399, 0.8189, 0.2241], ["B", 0.6869, 0.1242, 0.2447], ["B", 0.2571, 0.6458, 0.5943], ["B", 0.519, 0.7906, 0.2463], ["O", 0.1179, 0.9267, 0.8214], ["O", 0.7628, 0.3644, 0.645], ["O", 0.7495, 0.0174, 0.3766], ["O", 0.7215, 0.7176, 0.8007], ["B", 0.1223, 0.0237, 0.5389], ["B", 0.1705, 0.3578, 0.2524], ["B", 0.5831, 0.3443, 0.8512], ["B", 0.5832, 0.2618, 0.2449], ["B", 0.6395, 0.9963, 0.4021], ["O", 0.0582, 0.1021, 0.7416], ["B", 0.8595, 0.3898, 0.675], ["O", 0.7971, 0.252, 0.5402], ["O", 0.6109, 0.1301, 0.6558], ["O", 0.0079, 0.8297, 0.8932], ["B", 0.3191, 0.5152, 0.4424], ["O", 0.7942, 0.6219, 0.89], ["B", 0.3296, 0.7873, 0.6646], ["H", 0.0327, 0.0191, 0.2193], ["H", 0.8844, 0.1636, 0.2499], ["H", 0.5053, 0.377, 0.2503], ["H", 0.1912, 0.0613, 0.221], ["H", 0.5243, 0.3871, 0.9093], ["H", 0.149, 0.0689, 0.9198], ["H", 0.4643, 0.4937, 0.8611], ["H", 0.3477, 0.0958, 0.8813]]}, "definitions": "The barrier for holes is the channel's valence edge less the insulator's, and that for electrons is the insulator's conduction edge less the channel's. By our own rule, the glass's valence edge passes over one filled level for every 20 anions, which in oxides usually puts it 0.2 to 0.7 eV under the highest, and with nitrogen can put it further. Its conduction edge passes over up to as many empty levels that are spread over fewer than ten atoms.", "run_times": ["r²SCAN and HSE06 on the channel in our DFT code, 2 runs (3 to 12 atoms): 24 to 45 s each on 16 vCPUs (AMD EPYC, Intel Xeon).", "melt, quench and vibrations of the glass with PET-MAD, 6 runs (130 atoms): 1,594 to 1,760 s each on 4 vCPUs (Intel Xeon).", "r²SCAN relaxation of the glass in our DFT code, 6 runs (130 atoms): 505 to 1,236 s each on 16 vCPUs (AMD EPYC, Intel Xeon).", "levels of the glass in our DFT code, once with HSE06 and twice with dielectric-dependent PBE0, 6 runs (130 atoms): 222 to 370 s each on 16 vCPUs (AMD EPYC, Intel Xeon).", "melt and quench of the film with PET-MAD, 16 runs (167 atoms): 1,559 to 3,298 s each on 4 vCPUs (AMD EPYC, Intel Xeon).", "relaxation of the sheet on the film with PET-MAD and D3, 16 runs (203 atoms): 525 to 1,056 s each on 4 vCPUs (AMD EPYC).", "r²SCAN+rVV10 relaxation of the stack in our DFT code, 16 runs (203 atoms): 72 to 227 s each on 16 vCPUs (AMD EPYC, Intel Xeon)."]}